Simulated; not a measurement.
{"formula": "ZnTa2O6", "space_group": "Pbcn", "property": "point defect", "of": {"defect": "interstitial Zn"}, "method": {"name": "HSE06 supercell at one k-point, with the atoms held where r²SCAN left them after a search in PBEsol, and corrected for its size", "program": "VASP 6.6.1, with our DFT code for the band gap and the permittivities, and pydefect 0.10.1 for the correction", "known_error": "This sort of defect wasn't checked systematically, but donors' levels deeper than 0.1 eV were 0.3 eV from measured ones on average, and anion vacancies' 0.5 eV."}, "notes": ["Charges from +2 to 0 were calculated, in a supercell of 144 atoms whose images lie 10.1 Å apart. There, at one mean-value k-point, away from Γ, VASP relaxed six defect structures with PBEsol, and then, with r²SCAN, the best at each charge that the defect held. A relaxation stops, often at its first step in the second functional, once it is predicted to gain under 4 meV more in the first or 8 meV in the second, and that gain is counted. One that runs out of steps may have up to 50 meV left. The size correction (after Kumagai and Oba) uses a static permittivity of 27 to 52 by axis.", "Only its likeliest places were calculated, so a lower one may have been missed. Only the nearest neighbours are listed, so longer bonds may be left out.", "In such a compound of Ta, HSE06's gap may be too wide as well as too narrow, and the levels' depths err with it.", "The remaining notes are on the crystal's structure and ground state.", "In a wide-gap oxide of Ti, V, Nb, Ta, Mo or W, the gap in r²SCAN is typically 0 to 15% below the measured edge of absorption, by our tests."], "caution": "Some of these results are doubtful; see the notes after them.", "structure": {"cell": {"a": 4.707, "b": 17.119, "c": 5.059}, "sites": [["Zn", "4c", 0, 0.1022, 0.25], ["Ta", "4c", 0, 0.444, 0.25], ["Ta", "4c", 0, 0.7802, 0.25], ["O", "8d", 0.2187, 0.4646, 0.5719], ["O", "8d", 0.2299, 0.1286, 0.5987], ["O", "8d", 0.239, 0.2106, 0.0738]], "relaxed_in": "r²SCAN", "starting_structure": "a measured one from the Crystallography Open Database"}, "values": {"host_band_gap_eV": 4.65, "stable_charges": null, "transition_levels": [{"charges": "+2/+1", "above_valence_band_eV": null, "below_conduction_band_eV": null}, {"charges": "+1/0", "above_valence_band_eV": null, "below_conduction_band_eV": null}]}, "ground_state": {"method": "r²SCAN", "program": "our DFT code", "energy_above_hull_meV_per_atom": 0, "magnetic_order": "none"}, "notes_on_the_results": {"notes": ["VASP then ran HSE06 on three of the defect's structures and on the perfect cell, with the atoms held. Those are the states that were stable in r²SCAN or might become so, and the hybrid hasn't tested any other charge. The valence-band top is the perfect cell's highest level, moved by r²SCAN's step from its k-point to the true top, and the gap of 4.7 eV is HSE06's by our DFT code. These values leave out spin–orbit coupling, which narrows the ground state's gap by 0.09 eV.", "As the Fermi level rises through the gap, the defect's charge seems to go from +2 to +1, then 0. (+2/+1) isn't settled: at a charge of +1, the study in r²SCAN, with self-interaction taken out, traps its electron, and the hybrid binds it less than that study does, and by under 0.6 eV if at all, on a structure from that study. (+1/0) isn't settled: at a charge of +1, the study in r²SCAN, with self-interaction taken out, traps its electron, and the hybrid binds it less than that study does, and by under 0.6 eV if at all, on a structure from that study. It isn't known whether the defect can turn negative.", "Counting from the valence-band top, the study from r²SCAN's energies, in the same gap, has (+2/+1) at 4.28 eV; (+1/0) not settled. That study's energy at a charge of +1 isn't plain r²SCAN's, whose self-interaction tends to spread a carrier. The trapped electron's energy is taken from its orbital, as calculated in the same structure without that carrier. Not all of that study's levels are settled.", "At a charge of +2, it has 6 O at 2.04 to 2.11 Å.", "With self-interaction taken out, the study in r²SCAN traps an electron 0.37 eV from the conduction-band bottom, at a charge of +1. Methods can differ by half an eV or more on such a carrier, even on one structure.", "These further numbers aren't settled. A state at a charge of +1 isn't counted, since a carrier is bound less than in r²SCAN with its self-interaction taken out. If it is counted, then by HSE06's own states, at +2 and +1, (+2/+1) lies 0.18 eV below the conduction-band bottom."]}, "run_times": {"this_property": ["Our DFT code, r²SCAN single point (36 atoms, 24 k-points): 17 s on 4 vCPUs (AMD EPYC).", "Our DFT code, HSE06 single point with band energies (36 atoms, 18 k-points, bands at 5 k-points): 3.6 min on 16 vCPUs (AMD EPYC).", "Our DFT code, r²SCAN single point with band energies (36 atoms, 50 k-points, bands at 4 k-points): 11 s on 16 vCPUs (AMD EPYC).", "Our DFT code, r²SCAN DFPT Γ-point phonons, permittivity and Born charges with their ground state (36 atoms, 24 k-points, further k-points of its own for the field's response): 2.3 min on 16 vCPUs (AMD EPYC).", "pydefect, finite-size charge corrections, 16 runs: 3 to 12 s each on 4 vCPUs (AMD EPYC), summing to 70 s.", "Its runs, timed or not, include those on the perfect crystal, and the semilocal search for the defect's structures."]}}